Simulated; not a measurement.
{"formula": "CsTmZnTe3", "space_group": "Cmcm", "property": "point defect", "of": {"defect": "Zn on Tm's site"}, "method": {"name": "HSE06 supercell at one k-point, with the atoms held where r²SCAN+rVV10 left them after a search in PBEsol, and corrected for its size", "program": "VASP 6.6.1, with our DFT code for the band gap and the permittivities, and pydefect 0.10.1 for the correction", "known_error": "This sort of defect wasn't checked systematically, but donors' levels deeper than 0.1 eV were 0.3 eV from measured ones on average, and anion vacancies' 0.5 eV; it binds localised holes less deeply than our study in r²SCAN, by up to 2 eV in the widest gaps."}, "notes": ["Charges from +1 to −1 were calculated, in a supercell of 48 atoms whose images lie 10.6 Å apart. There, at one mean-value k-point, away from Γ, VASP relaxed ten defect structures with PBEsol, and then, with r²SCAN+rVV10, the best at each charge that the defect held. A relaxation stops, often at its first step in the second functional, once it is predicted to gain under 4 meV more in the first or 8 meV in the second, and that gain is counted. One that runs out of steps may have up to 50 meV left. The size correction (after Kumagai and Oba) uses a static permittivity of 7.1 to 13.5 by axis.", "This Zn has no valence electron left to give once the defect's charge is −1, so at +1 the further holes are on the host's atoms. Only the nearest neighbours are listed, so longer bonds may be left out.", "The remaining notes are on the crystal's structure and ground state.", "Tm is calculated as trivalent, with its 4f electrons held in the core, so their moment and levels are left out. Its PAW file is pslibrary's, regenerated with an added f projector that was set by agreement with VASP.", "Tm's empty 4f level may really lie below the conduction band, and narrow the gap.", "The gap in r²SCAN+rVV10 is typically 20 to 30% too narrow, by our tests.", "With spin–orbit coupling a gap in r²SCAN+rVV10 is usually too narrow, so it needn't be nearer the real one than the gap without.", "The ground state's values with spin–orbit coupling are our DFT code's without it, plus the changes that VASP finds in r²SCAN, since our DFT code can't add it with our PAW files that hold 4f electrons in the core."], "caution": "Some of these results are doubtful; see the notes after them.", "structure": {"cell": {"a": 4.346, "b": 16.742, "c": 11.509}, "sites": [["Cs", "4c", 0, 0.2549, 0.25], ["Tm", "4a", 0, 0, 0], ["Zn", "4c", 0, 0.5401, 0.25], ["Te", "4c", 0, 0.9419, 0.25], ["Te", "8f", 0, 0.3784, 0.5547]], "relaxed_in": "r²SCAN+rVV10", "starting_structure": "a measured one from the Crystallography Open Database"}, "values": {"host_band_gap_eV": 2.09, "stable_charges": null, "transition_levels": [{"charges": "+1/-1", "above_valence_band_eV": null, "below_conduction_band_eV": null}]}, "ground_state": {"method": "r²SCAN+rVV10", "program": "our DFT code", "energy_above_hull_meV_per_atom": 0, "magnetic_order_without_4f_moments": "none"}, "notes_on_the_results": {"notes": ["VASP then ran HSE06 on four of the defect's structures and on the perfect cell, with the atoms held. Those are the states that were stable in r²SCAN or might become so, and the hybrid hasn't tested any other charge. The valence-band top is the perfect cell's highest level, moved by r²SCAN's step from its k-point to the true top, and the gap of 2.1 eV is HSE06's by our DFT code. These values leave out spin–orbit coupling, which narrows the ground state's gap by 0.24 eV. The 4f electrons of Tm are held in the core, so any band edge, level or trapping that they would bring is left out.", "As the Fermi level rises through the gap, the defect's charge seems to go from +1 to −1. (+1/−1) isn't settled: at a charge of 0, the study in r²SCAN, with self-interaction taken out, traps its hole, and the hybrid binds it less than that study does, and by under 0.6 eV if at all, on a structure from that study. Whatever that state's energy, the charges +1 and −1 cross 0.24 eV above the valence-band top and 1.85 eV below the conduction-band bottom, so the acceptor level is at least that deep. The charge of +1 may not be stable at all, since the state at a charge of 0 may lie lower.", "Counting from the valence-band top, the study from r²SCAN+rVV10's energies, in the same gap, has (0/−1) at 0.46 eV. That study's energy at a charge of 0 isn't plain r²SCAN's, whose self-interaction tends to spread a carrier. The trapped hole's energy is taken from its orbital, as calculated in the same structure without that carrier.", "At a charge of −1, it has 4 Te at 2.71 to 2.87 Å and 4 Zn at 3.49 to 3.85 Å, where Tm had 6 Te at 3.04 Å and 4 Zn at 3.67 Å (of which 2 Te are now 3.36 to 3.79 Å away), and lies 0.5 Å off the site. At a charge of +1, it has 6 Te at 2.62 to 3.13 Å and 2 Zn at 3.35 Å, where Tm had 6 Te at 3.04 Å and 4 Zn at 3.67 Å (of which 2 Zn are now 4.14 Å away), and lies 0.7 Å off the site, and 2 Te atoms have moved 0.7 to 0.8 Å towards the defect's site, and two Te have formed a bond of 2.81 Å.", "With self-interaction taken out, the study in r²SCAN traps a hole 0.46 eV from the valence-band top, at a charge of 0. Methods can differ by half an eV or more on such a carrier, even on one structure.", "These further numbers aren't settled. A state at a charge of 0 isn't counted, since a carrier is bound less than in r²SCAN with its self-interaction taken out. If it is counted, then by HSE06's own states, at +1, 0 and −1, the metastable (0/−1) lies 0.17 eV above the valence-band top. At a charge of 0 another structure lies 0.04 eV lower, but there a carrier has a wide orbital, which in so small a cell gains too much by exchange with itself.", "No starting structure put a second hole into the first one's distortion, so a state with two may lie lower than any here, which would deepen its level or add one.", "The remaining notes are on the crystal's structure and ground state.", "The ground state's band edges weren't searched for again with spin–orbit coupling, so its gap with that may be too wide."]}, "run_times": {"this_property": ["Our DFT code, r²SCAN single point, 2 runs (12 atoms): 7 s (24 k-points) and 13 s (120 k-points) on 4 vCPUs (AMD EPYC).", "Our DFT code, r²SCAN single point with band energies (12 atoms, 24 k-points, bands at 49 k-points): 9 s on 16 vCPUs (Intel Xeon).", "Our DFT code, r²SCAN single point with band energies, 2 runs (12 atoms): 7 s (24 k-points, bands at 8 k-points) and 18 s (81 k-points, bands at 4 k-points) on 4 vCPUs.", "Our DFT code, HSE06 single point with band energies (12 atoms, 24 k-points, bands at 1 k-point): 2.1 min on 16 vCPUs (Intel Xeon).", "Our DFT code, r²SCAN DFPT Γ-point phonons, permittivity and Born charges with their ground state (12 atoms, 48 k-points, 768-point k-mesh for the field's response in a reduced basis): 4.2 min on one H100 GPU.", "pydefect, finite-size charge corrections, 26 runs: 2 to 3 s each on 4 vCPUs, summing to 64 s.", "Its runs, timed or not, include those on the perfect crystal, and the semilocal search for the defect's structures."]}}